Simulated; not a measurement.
{"formula": "Dy", "space_group": "P6_3/mmc", "property": "sound speeds, the Debye temperature, and rough estimates of the thermal conductivity", "method": {"name": "Christoffel's equation for sound, starting from the crystal as relaxed in optB86b-vdW", "program": "VASP 6.6.1", "run_in": "optB86b-vdW", "by_quantity": ["Debye temperature, longitudinal speed of sound, transverse speed of sound: optB86b-vdW, from the elastic constants"], "in_general": "The elastic constants, from strained cells in the ground state's own method, give the speeds and the Debye temperature. Cahill's model gives the conductivity of a glass, and Slack's formula a rough one for the crystal, with no scattering calculated and the anharmonicity guessed from Poisson's ratio. In our test on 51 measured crystals, with r²SCAN's elastic constants, Slack's was typically off by a factor of 2.6, either way. The ground state's own program gives the stresses. Our own scripts fit the elastic constants to them, and apply the published formulas.", "caveats": ["Our PAW files hold the 4f electrons of Dy in the core, as those of a trivalent ion, so its 4f moments and levels are left out unless a method treats that shell by name."]}, "structure": {"cell": {"a": 3.558, "c": 5.556}, "sites": [["Dy", "2c", "1/3", "2/3", 0.25]], "relaxed_in": "optB86b-vdW", "starting_structure": "a measured one from the Crystallography Open Database"}, "values": {"longitudinal_sound_speed_of_a_polycrystal_in_km/s": 2.94, "shear_sound_speed_of_a_polycrystal_in_km/s": 1.7, "Debye_mean_of_the_sound_speeds_in_km/s": 1.88, "highest_sound_speed_in_any_direction_in_km/s": 3.17, "lowest_sound_speed_in_any_direction_in_km/s": 1.66, "acoustic_impedance_of_a_polycrystal_in_MRayl": 26.1, "Debye_temperature_from_the_elastic_constants_in_K": 180, "least_lattice_thermal_conductivity_at_300_K_by_Cahill's_model_in_W/(m_K)": 0.35, "lattice_thermal_conductivity_at_300_K_by_Slack's_formula_in_W/(m_K)": null}, "notes_on_the_results": {"notes": ["Sound, from the elastic constants by VASP's optB86b-vdW: in a polycrystal 2.94 km/s lengthwise and 1.70 in shear, from a bulk modulus of 42.6 GPa, a shear modulus of 25.6 GPa and a density of 8.86 g/cm³. Its acoustic impedance is 26.1 MRayl.", "The three waves' speeds in km/s are 2.88, 1.70 and 1.66 along a; 3.17, 1.66 and 1.66 along c. Over all directions they range from 1.66 to 3.17.", "Debye temperature: 180 K, from a mean speed of 1.88 km/s, which is over the single crystal's directions and weights the slowest waves most.", "Cahill's model gives 0.35 W/(m K) at 300 K for the conductivity that its lattice would have as a glass, which is roughly the least that it could have.", "In optB86b-vdW it is a metal, whose electrons carry and scatter heat, so Slack's estimate is left out."]}, "run_times": {"this_calculation": ["The learned potential PET-OMat, finite-difference Hessian to precondition DFT's relaxation, 4 runs (2 atoms): 1 to 10 s each on 4 vCPUs (AMD EPYC), summing to 22 s.", "VASP, optB86b-vdW relaxation in a fixed cell for the elastic constants, 4 runs (2 atoms, 7,935 k-points): from 68 s (1 step) to 5.8 min (3 steps) on 16 vCPUs, summing to 13 min.", "Together these used 3.6 vCPU-hours."]}}